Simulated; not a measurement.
{"formula": "ZrCoAl3", "space_group": "Pnma", "property": "orbital make-up of the electronic states", "method": {"name": "r²SCAN, with Löwdin's projections of the states", "program": "our DFT code", "known_error": "In our tests on 61 crystals, our DFT code and VASP agreed within 0.05 eV on a centre and 1 point on a share nine times in ten, but another choice of orbitals often changes a share by 10 to 60% of itself, and typically moves a centre by 0.1 eV, or by 0.3 for an early metal's d and 0.7 for a metal's p."}, "notes": ["Our DFT code projects the states on free atoms' orbitals, made orthogonal by Löwdin's method, and our own script averages over energy, so counts and shares are approximate.", "A shell's centre is the mean energy of the middle 80% of its filled states, over all its element's atoms, and its marks are the means around their 10% and 90% points. Its count includes its share of the bonds, so a formally empty shell has one too.", "Energies are from the Fermi level, and states are counted down to −12 eV, or −17 for Zr 4d and Al 3p. A shell may have gaps between its marks, so its centre is a mean and needn't be a level. Weight in a distant band can pull a mark far out, and the centre too.", "Densities of states are of both spins, and are converged to about 5%, except beside narrow peaks and in dips. Those at the Fermi level are averaged over about 0.1 eV, so beside a steep edge they take in its tail.", "The rest of the states lies in shells that aren't named, such as most elements' outer s, or in no orbital, as between the atoms. Most metals' empty p shells aren't projected on, so their neighbours' counts and shares take in part of that weight.", "The remaining notes are on the crystal's structure and ground state.", "r²SCAN puts the magnetic metals Cr, Fe and Co too low in energy beside many of their compounds, so one that has been made can seem unstable, most of all where that element is among its competing phases."], "values": {"filled_shells": {"Zr 4d": {"electrons_per_atom": 3.1, "centre_eV": -1.84, "lower_mark_eV": -4.9, "upper_mark_eV": -0.3}, "Co 3d": {"electrons_per_atom": 8.1, "centre_eV": -1.7, "lower_mark_eV": -3.2, "upper_mark_eV": -0.6}, "Al 3p": {"electrons_per_atom": 2.2, "centre_eV": -3.36, "lower_mark_eV": -7.3, "upper_mark_eV": -0.8}}, "states_at_the_fermi_level_per_eV_per_atom": 0.59, "mean_states_per_eV_per_atom_in_ranges_from_the_fermi_level": {"−1.5 to 0 eV": 0.85, "−0.3 to 0 eV": 0.71, "0 to 0.3 eV": 0.53, "0 to 1.5 eV": 0.37}, "shares_at_the_fermi_level_percent": {"Zr 4d": 41, "Co 3d": 29, "Al 3p": 23, "the rest": 7}, "states_at_the_fermi_level_per_eV_per_atom_of_its_element": {"Zr 4d": 1.21, "Co 3d": 0.87, "Al 3p": 0.22}}, "structure": {"cell": {"a": 7.949, "b": 3.912, "c": 10.195}, "sites": [["Zr", "4c", 0.1921, 0.25, 0.0153], ["Co", "4c", 0.1064, 0.25, 0.3522], ["Al", "4c", 0.0536, 0.25, 0.581], ["Al", "4c", 0.3538, 0.25, 0.72], ["Al", "4c", 0.3888, 0.25, 0.2961]], "relaxed_in": "r²SCAN", "starting_structure": "a calculated one from the Alexandria database"}, "ground_state": {"method": "r²SCAN", "program": "our DFT code", "energy_above_hull_meV_per_atom": 96, "magnetic_order": "none"}, "notes_on_the_results": {"notes": ["Within 1.5 eV of the Fermi level the density of states, per eV and atom and averaged over about 0.1 eV, is highest (1.10) at −1.10 eV. Within 1.5 eV of the Fermi level it is lowest (0.21) at +0.75 eV."]}, "run_times": {"this_property": ["Our DFT code, r²SCAN single point with density of states (20 atoms, 180 k-points, 1,071-point k-mesh for the density of states): 43 s on 16 vCPUs (AMD EPYC)."]}}